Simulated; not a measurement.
{"step": "Ta(C2H5)Br4* → TaBr4* + C2H5*", "face": "Al₃Ta(110)", "about": "Part of a network of reactions for the thermal atomic layer deposition of Al3Ta on itself. The slab was cut from the crystal at rev-vdW-DF2's lattice (a = 3.846, c = 8.550 Å), and is 8.1 Å thick, with its lowest 57% of atoms held and Al outermost. In rev-vdW-DF2 it had the lowest surface energy of 23 endings of 9 low-index faces that aren't polar, each in its smallest cell, at chemical potentials midway between those of the film's equilibria with its two neighbouring solids. In rev-vdW-DF2's tests of this slab with Cl, CO and an adatom, a finer k-mesh than the energies' moved an energy of adsorption by up to 0.01 eV (0.7%), a wider cell (where the site was the same) by 0.01 eV (0.6%), and more held layers by 0.04 eV (2.3%), where the percentages are of those energies' mean size.", "method": "Plane-wave PAW DFT in our DFT code. rev-vdW-DF2 made the structures and vibrations, from starts that learned potentials proposed, and r²SCAN+rVV10, optB88-vdW and RPBE are single points on those structures. optB88-vdW is close kin to rev-vdW-DF2, so their agreement shows little, and RPBE has no dispersion, so it binds large fragments too weakly. A star marks what is adsorbed. Each fragment is alone in its cell on a clean face, where a film that grows is crowded and rough. Energies are electronic, with no zero-point energy unless they say so. The slab is Al66Ta18, with its lowest 48 atoms held, in a cell of 1.40 nm² by 25 Å, with a dipole correction. Its k-mesh is 2×2 shifted for structures and 3×3 for energies, which are extrapolated from a Gaussian smearing of 0.2 eV. Each energy had a search for lower electronic states. rev-vdW-DF2's also tested for a magnet, and the other methods have spin only where it found one. Wavenumbers are with the slab held still, so by the reduced mass the stretch of a bond to one of its atoms is too low, by up to about half where that atom is much the lighter. Reactants and products are each at their lowest found, and apart, from runs that aren't among those timed here. Atoms count as bonded within 1.22 times the sum of their covalent radii plus 0.1 Å, and hollows of different stacking aren't told apart.", "search": "The learned potential PET-MAD began 18 scans and 40 guesses with the bonds half made, and refined the lowest, which it also tried at 24 other places. Another learned potential climbed from 32 copies of the lowest tops. DFT tried 2 of the lowest paths, and a lower one may exist. Moves between sites and conformers are taken to be faster than the step. One calculator jumped between all these structures, which is the likely cause of any warning on its trajectory's energy.", "known_errors": ["Against 15 barriers of small molecules on Ru, Rh, Ir and NiAl, derived from measurements (three are those of functionals that match molecular beams, one of them RPBE), the mean absolute error was 0.41 eV (46% of the mean size) in rev-vdW-DF2, 0.50 (55%) in r²SCAN+rVV10, 0.35 (39%) in optB88-vdW and 0.16 (18%) in RPBE. On average rev-vdW-DF2 put the 7 from the gas 0.56 eV (77%) too low, the 5 splittings on the surface 0.29 eV (31%) too low and the 3 recombinations 0.28 eV (22%) too high. In rev-vdW-DF2, 29 differences between them of over 0.2 eV (0.87 on average) were 58% off, and 86% had the right sign. So rev-vdW-DF2 missed our pass mark (0.2 eV and 25%, with differences under 50% off and 85% right in sign). RPBE met it. Trends between faces are barely tested. No measured case had a halogen, a precursor or a large ligand, or was on Mo or a silicide.", "In all 26 whole reactions that were checked against tabulated enthalpies (of metal halides, carbonyls and RuO₄), all four methods put the way from the gaseous precursor to the film too far uphill, by a mean 1.6 to 1.9 eV a molecule (47% to 57% of the mean size). Their spread doesn't show this error, and how it's shared among the steps is unknown.", "A random 162 steps were searched again on PET-MAD alone, about three times as hard and from another seed. In rev-vdW-DF2 its top was over 0.1 eV lower (about 14% of a typical barrier) in 24, and that much higher in 11. Only 10 of the lower ones were converged saddles that lead to the products, and those were at most 0.5 eV lower.", "As a test of the program alone, VASP made r²SCAN+rVV10 single points on the same structures for 1099 steps of smaller fragments without spin. Its barriers differed from our DFT code's by a mean 0.004 eV (0.6% of their mean size), and by at most 0.03."], "outcome": "The top is a saddle that was converged on DFT's forces, with a negative curvature along its mode. DFT relaxations from its two sides gave the structures before and after it. Those could stop at 0.05 eV/Å, so either may be a shelf and no true minimum.", "top_above_the_reactants_eV": {"rev-vdW-DF2": 0.2, "r²SCAN+rVV10": 0.47, "optB88-vdW": 0.18, "RPBE": 0.32, "range": "0.29 eV, 99% of their mean size (0.29 eV without RPBE)"}, "reaction_energy_eV": {"rev-vdW-DF2": -1.03, "r²SCAN+rVV10": -0.8, "optB88-vdW": -1.03, "RPBE": -1.08, "range": "0.28 eV, 28% of their mean size (0.23 eV without RPBE)", "signs": "agree"}, "rates": {"about": "By transition-state theory, at kT/h over the highest in free energy of the top and the two sides, with no tunnelling, diffusion or count of equivalent paths. Where two fragments meet, a constant is per site, and is to be multiplied by both coverages. The adsorbate's atoms vibrate harmonically on a rigid slab, with imaginary modes and those under 50 cm⁻¹ raised to that, which understates the entropy of what is loosely bound.", "°C": [200, 300, 400], "forward": {"rev-vdW-DF2_zero_point_change_to_the_top_eV": -0.04, "rev-vdW-DF2_prefactor_over_the_top_at_300_°C_per_s": "4.8e+12", "log10_rate_constant_per_s": {"rev-vdW-DF2": [11.0, 11.3, 11.6], "r²SCAN+rVV10": [8.1, 8.9, 9.5], "optB88-vdW": [11.2, 11.5, 11.7], "RPBE": [9.6, 10.2, 10.6], "range": [3.1, 2.6, 2.2], "range_without_RPBE": [3.1, 2.6, 2.2]}}, "backward": {"rev-vdW-DF2_zero_point_change_to_the_top_eV": 0.0, "rev-vdW-DF2_prefactor_over_the_top_at_300_°C_per_s": "7.0e+11", "log10_rate_constant_per_s": {"rev-vdW-DF2": [-1.2, 1.0, 2.6], "r²SCAN+rVV10": [-1.7, 0.6, 2.3], "optB88-vdW": [-1.1, 1.2, 2.8], "RPBE": [-3.1, -0.5, 1.3], "range": [2.0, 1.7, 1.5], "range_without_RPBE": [0.6, 0.6, 0.5]}}}, "in_rev-vdW-DF2": {"apart": {"Ta(C2H5)Br4*": "Ta to 4 Al and 1 Ta; Br to 1 Al (×4)", "TaBr4*": "Ta to 4 Al and 1 Ta; Br to 1 Al (×4)", "C2H5*": "C to 1 Al"}, "along_the_path": {"before": {"eV_against_the_top_on_the_structures_mesh": -0.17, "parting_Ta1–C6_Å": 2.41, "bonded": "Ta to 4 Al and 1 Ta; Br to 1 Al (×3); C to 1 Al; H to 1 Al"}, "top": {"eV_against_the_top_on_the_structures_mesh": 0.0, "parting_Ta1–C6_Å": 3.25, "bonded": "Ta to 4 Al and 1 Ta; Br to 1 Al (×2); Br to 2 Al; C to 1 Al"}, "after": {"eV_against_the_top_on_the_structures_mesh": -0.06, "parting_Ta1–C6_Å": 3.89, "bonded": "Ta to 4 Al and 1 Ta; Br to 1 Al (×3); C to 1 Al"}}, "at_the_top": {"bonds_to_the_slab_Å": {"Ta1–Al(s)": [2.72, 2.99, 3.03, 3.38], "Ta1–Ta(s)": [2.91], "Br2–Al(s)": [2.48], "Br4–Al(s)": [2.56, 2.97], "Br5–Al(s)": [2.47], "C6–Al(s)": [2.08]}, "own_bonds_Å": {"Ta1–Br2": 2.75, "Ta1–Br3": 2.56, "Ta1–Br4": 2.82, "Ta1–Br5": 2.7, "C6–C9": 1.52}, "bader_charge_e": -2.28, "bader_charges_e": {"Ta1": 0.89, "Br2": -0.68, "Br3": -0.51, "Br4": -0.68, "Br5": -0.67, "C6": -0.63, "C9": 0.03}, "work_function_eV": {"clean": 4.01, "with_it": 4.82}, "d_band_centre_of_the_bonded_atoms_when_clean_eV": 0.47, "largest_move_of_a_slab_atom_Å": 0.29, "wavenumbers_cm-1": "39i 30 42 50 65 73 82 87 97 108 109 132 133 146 158 167 168 190 208 254 382 560 873 921 991 1114 1189 1352 1380 1404 1430 2842 2865 2947 3015 3051", "structure_Å": "Ta1 0.00 0.00 1.66; Br2 -2.24 -1.42 2.39; Br3 -0.15 0.52 4.17; Br4 2.59 0.95 2.25; Br5 1.24 -2.24 2.50; C6 -1.98 2.51 2.26; H7 -1.07 2.52 2.87; H8 -2.09 3.54 1.88; C9 -3.19 2.12 3.09; H10 -3.12 1.09 3.48; H11 -4.13 2.17 2.50; H12 -3.32 2.79 3.95; Ta(s) -0.48 -0.24 -1.19; Al(s) 0.88 -2.43 0.07; Al(s) -1.88 1.88 0.29; Al(s) -1.90 -2.33 0.10; Al(s) 0.86 2.05 0.10; Al(s) 3.60 1.88 0.09"}}, "run_times": ["a search for a fragment's poses with the learned potential PET-MAD (96 atoms): 1,736 s on 16 vCPUs (Intel Xeon).", "a search for a step's saddles with the learned potential PET-MAD (96 atoms): 2,550 s on 16 vCPUs (Intel Xeon).", "rev-vdW-DF2 search for a saddle and its ends in our DFT code, with the learned potential PET-MAD choosing the steps, 2 runs (96 atoms): 1,023 to 1,172 s each on 16 vCPUs (Intel Xeon).", "rev-vdW-DF2 relaxation of a slab in our DFT code (84 atoms): 35 s on 16 vCPUs (AMD EPYC).", "rev-vdW-DF2 single point on a slab in our DFT code, with a search for lower electronic states, 3 runs (84 to 96 atoms): 18 to 493 s each on 16 vCPUs (AMD EPYC, Intel Xeon).", "r²SCAN+rVV10 single point on a slab in our DFT code, with a search for lower electronic states, 2 runs (84 to 96 atoms): 126 to 243 s each on 16 vCPUs (AMD EPYC, Intel Xeon).", "optB88-vdW single point on a slab in our DFT code, with a search for lower electronic states, 2 runs (84 to 96 atoms): 29 to 61 s each on 16 vCPUs (AMD EPYC).", "RPBE single point on a slab in our DFT code, with a search for lower electronic states, 2 runs (84 to 96 atoms): 28 to 38 s each on 16 vCPUs (AMD EPYC).", "searches for saddles and their ends with a learned potential, and not DFT (96 atoms): 37 s on one shared H100.", "rev-vdW-DF2 force constants of an adsorbate by finite differences in our DFT code, 2 runs (96 atoms): 839 to 881 s each on 16 vCPUs (AMD EPYC, Intel Xeon)."]}